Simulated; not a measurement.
{"step": "SiCl* + H* → HCl* + Si*", "face": "Cu(111)", "about": "Part of a network of reactions for the thermal atomic layer deposition of Cu on itself. The slab was cut from the crystal at rev-vdW-DF2's lattice (a = 3.608 Å), and is 6.2 Å thick, with its lowest 50% of atoms held. In rev-vdW-DF2's tests of this slab with Cl, CO and an adatom, a finer k-mesh than the energies' moved an energy of adsorption by up to 0.02 eV (1.4%), a wider cell (where the site was the same) by 0.03 eV (2.2%), and more held layers by 0.04 eV (3.0%), where the percentages are of those energies' mean size.", "method": "Plane-wave PAW DFT in our DFT code. rev-vdW-DF2 made the structures and vibrations, from starts that learned potentials proposed, and r²SCAN+rVV10, optB88-vdW and RPBE are single points on those structures. optB88-vdW is close kin to rev-vdW-DF2, so their agreement shows little, and RPBE has no dispersion, so it binds large fragments too weakly. A star marks what is adsorbed. Each fragment is alone in its cell on a clean face, where a film that grows is crowded and rough. Energies are electronic, with no zero-point energy unless they say so. The slab is Cu64, with its lowest 32 atoms held, in a cell of 0.90 nm² by 22.5 Å, with a dipole correction. Its k-mesh is 2×2 shifted for structures and 4×4 shifted for energies, which are extrapolated from a Gaussian smearing of 0.2 eV. Each energy had a search for lower electronic states. rev-vdW-DF2's also tested for a magnet, and the other methods have spin only where it found one. Wavenumbers are with the slab held still, so by the reduced mass the stretch of a bond to one of its atoms is too low, by up to about half where that atom is much the lighter. Reactants and products are each at their lowest found, and apart, from runs that aren't among those timed here. Atoms count as bonded within 1.22 times the sum of their covalent radii plus 0.1 Å, and hollows of different stacking aren't told apart.", "search": "The learned potential PET-MAD began 36 scans and 80 guesses with the bonds half made, and refined the lowest. Another learned potential climbed from 32 copies of the lowest tops. DFT tried 2 of the lowest paths, and a lower one may exist. Moves between sites and conformers are taken to be faster than the step. One calculator jumped between all these structures, which is the likely cause of any warning on its trajectory's energy.", "known_errors": ["Against 15 barriers of small molecules on Ru, Rh, Ir and NiAl, derived from measurements (three are those of functionals that match molecular beams, one of them RPBE), the mean absolute error was 0.41 eV (46% of the mean size) in rev-vdW-DF2, 0.50 (55%) in r²SCAN+rVV10, 0.35 (39%) in optB88-vdW and 0.16 (18%) in RPBE. On average rev-vdW-DF2 put the 7 from the gas 0.56 eV (77%) too low, the 5 splittings on the surface 0.29 eV (31%) too low and the 3 recombinations 0.28 eV (22%) too high. In rev-vdW-DF2, 29 differences between them of over 0.2 eV (0.87 on average) were 58% off, and 86% had the right sign. So rev-vdW-DF2 missed our pass mark (0.2 eV and 25%, with differences under 50% off and 85% right in sign). RPBE met it. Trends between faces are barely tested. No measured case had a halogen, a precursor or a large ligand, or was on Mo or a silicide.", "A random 162 steps were searched again on PET-MAD alone, about three times as hard and from another seed. In rev-vdW-DF2 its top was over 0.1 eV lower (about 14% of a typical barrier) in 24, and that much higher in 11. Only 10 of the lower ones were converged saddles that lead to the products, and those were at most 0.5 eV lower.", "As a test of the program alone, VASP made r²SCAN+rVV10 single points on the same structures for 1099 steps of smaller fragments without spin. Its barriers differed from our DFT code's by a mean 0.004 eV (0.6% of their mean size), and by at most 0.03."], "outcome": "On the lowest proposed path DFT couldn't converge this step's saddle, so the barrier is only an estimate, which may be too high or too low. The top is no stationary point: DFT relaxed it with its reacting coordinates held where PET-MAD's path was highest, and with springs on any other bond within the adsorbate that was about to part. Its distances from the slab were held too, as a first relaxation slid away from that point or was otherwise unsound. ", "reaction_energy_eV": {"rev-vdW-DF2": 1.38, "r²SCAN+rVV10": 1.64, "optB88-vdW": 1.33, "RPBE": 1.36, "range": "0.31 eV, 22% of their mean size (0.31 eV without RPBE)", "signs": "agree"}, "in_rev-vdW-DF2": {"apart": {"SiCl*": "Si to 3 Cu", "H*": "H to 3 Cu", "HCl*": "no bond to the slab", "Si*": "Si to 3 Cu"}, "at_the_top": {"bonds_to_the_slab_Å": {"Si1–Cu(s)": [2.29, 2.29, 2.31]}, "own_bonds_Å": {"Cl2–H3": 1.38}, "bader_charge_e": 0.21, "bader_charges_e": {"Si1": 0.31, "Cl2": -0.33, "H3": 0.23}, "work_function_eV": {"clean": 5.02, "with_it": 5.08}, "d_band_centre_of_the_bonded_atoms_when_clean_eV": -2.44, "largest_move_of_a_slab_atom_Å": 0.1, "wavenumbers_cm-1": "20i 35 69 150 164 290 370 402 1831"}}, "run_times": ["a search for a fragment's poses with the learned potential PET-MAD (66 atoms): 93 s on 16 vCPUs (AMD EPYC).", "a search for a step's saddles with the learned potential PET-MAD (67 atoms): 3,289 s on 16 vCPUs (AMD EPYC).", "rev-vdW-DF2 search for a saddle and its ends in our DFT code, with the learned potential PET-MAD choosing the steps (67 atoms): 3,739 s on 16 vCPUs (AMD EPYC).", "rev-vdW-DF2 relaxation of a slab in our DFT code (64 atoms): 33 s on 16 vCPUs (AMD EPYC).", "rev-vdW-DF2 single point on a slab in our DFT code, with a search for lower electronic states, 3 runs (64 to 67 atoms): 61 to 509 s each on 16 vCPUs (AMD EPYC, Intel Xeon).", "r²SCAN+rVV10 single point on a slab in our DFT code, with a search for lower electronic states, 2 runs (64 to 67 atoms): 147 to 156 s each on 16 vCPUs (AMD EPYC).", "optB88-vdW single point on a slab in our DFT code, with a search for lower electronic states, 2 runs (64 to 67 atoms): 51 to 101 s each on 16 vCPUs (AMD EPYC, Intel Xeon).", "RPBE single point on a slab in our DFT code, with a search for lower electronic states, 2 runs (64 to 67 atoms): 42 to 146 s each on 16 vCPUs (AMD EPYC, Intel Xeon).", "searches for saddles and their ends with a learned potential, and not DFT (67 atoms): 44 s on one shared H100.", "rev-vdW-DF2 relaxation of a held top in our DFT code, with the learned potential PET-MAD choosing the steps (67 atoms): 121 s on 16 vCPUs (AMD EPYC).", "rev-vdW-DF2 force constants of an adsorbate by finite differences in our DFT code (67 atoms): 408 s on 16 vCPUs (Intel Xeon)."]}